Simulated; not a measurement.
{"formula": "K3Pb2NbS6", "space_group": "C2/m", "property": "relaxed structure and formation energy", "method": {"name": "r²SCAN+rVV10", "program": "dft"}, "notes": ["A learned potential took the relaxation's first steps, and DFT finished it. No distortion of lower symmetry was looked for, except any that an order of spins or orbitals brings, so the crystal may be unstable against one.", "The values with spin–orbit coupling rest on a further run, with no atom moved. All the others leave it out. In our tests on four compounds of Pb, formation energies lay 0.12 eV per atom below measured enthalpies on average without the coupling, and 0.03 below with it.", "The hull is built from a list of measured and predicted phases of these elements, in the same method. Most of those were relaxed by a learned potential and then loosely by DFT, which in a few left the potential's cell as it was.", "In our tests the cohesive energies of 22 transition metals missed by 0.4 eV per atom on average, and a compound carries its elements' errors in proportion.", "Without spin–orbit coupling, which lowers free atoms of Tl, Pb, Bi and Po, the cohesive energy is too high.", "A label such as K1 counts that element's sites, in the structure's order.", "The formation energy is relative to bcc K, fcc Pb, bcc Nb and orthorhombic S₈.", "Our list of phases has no other structure of this formula, so none was compared."], "caution": "Some of these results are doubtful; see the notes after them.", "values": {"formation_energy_eV_per_atom": -1.15, "energy_above_hull_meV_per_atom": 42, "cohesive_energy_eV_per_atom": 4.0, "band_gap_eV": 0.96, "gap_is_direct": false, "least_direct_gap_eV": 0.98, "density_g_per_cm3": 4.43, "volume_Å3_per_atom": 25.53, "magnetic_order": "none", "formation_energy_with_spin_orbit_eV_per_atom": -1.11, "band_gap_with_spin_orbit_eV": 0.89, "least_direct_gap_with_spin_orbit_eV": 0.89, "dimensions_of_bonding": 3, "is_polar": false, "nearest_neighbours_Å": {"Nb–S": 2.5, "Pb–S": 2.9, "K–S": 3.06}, "neighbours": {"K1": "6 S (4 at 3.06 and 2 at 3.40 Å) [KS₆ octahedron, uneven bonds, angles 71 to 109°]", "K2": "6 S (2 at 3.08, 2 at 3.12 and 2 at 3.31 Å) [KS₆ octahedron, angles 70 to 103°]", "Pb": "6 S (4 at 2.90 and 2 at 2.91 Å) [PbS₆ octahedron, angles 74 to 99°]", "Nb": "6 S at 2.50 Å [NbS₆ octahedron]", "S1": "1 Nb at 2.50 Å, 2 Pb at 2.90 Å and 3 K (2 at 3.12 and 1 at 3.40 Å)", "S2": "1 Nb at 2.50 Å, 2 Pb at 2.90 and 2.91 Å and 3 K (1 at 3.06, 1 at 3.08 and 1 at 3.31 Å)"}, "shortest_distances_of_other_pairs_Å": {"K–K": 3.96}, "lowest_mixture_of_other_formulas": [{"formula": "K3NbS4", "space_group": "Pnma", "share_of_atoms": 0.667, "formation_energy_eV_per_atom": -1.453, "structure_is_from": "the Materials Project"}, {"formula": "PbS", "space_group": "Fm-3m", "share_of_atoms": 0.333, "formation_energy_eV_per_atom": -0.671, "structure_is_from": "the Materials Project"}], "energy_above_that_mixture_meV_per_atom": 42}, "structure": {"cell": {"a": 7.097, "b": 12.246, "c": 7.441, "beta": 108.64}, "sites": [["K", "2a", 0, 0, 0], ["K", "4g", 0, 0.3235, 0], ["Pb", "4h", 0, 0.1651, 0.5], ["Nb", "2d", 0, 0.5, 0.5], ["S", "4i", 0.2805, 0, 0.7046], ["S", "8j", 0.2127, 0.3544, 0.7018]], "relaxed_in": "r²SCAN+rVV10", "before_relaxation": {"source": "a calculated one from the Alexandria database", "space_group": "C2/m", "cell": {"a": 7.17, "b": 12.397, "c": 7.568, "beta": 108.66}, "sites": [["K", "2a", 0, 0, 0], ["K", "4g", 0, 0.3264, 0], ["Pb", "4h", 0, 0.1658, 0.5], ["Nb", "2d", 0, 0.5, 0.5], ["S", "4i", 0.2796, 0, 0.7003], ["S", "8j", 0.2119, 0.3549, 0.7001]]}}, "notes_on_the_results": {"notes": ["Through its 6 S, Pb shares edges with 3 Pb and 3 Nb. Through its 6 S, Nb shares edges with 6 Pb. That count leaves out K.", "No moments survive from a start with parallel spins.", "The band gap is indirect, from the zone-boundary point k = (0.5, 0.5, −0.5) to the zone-boundary point k = (0, 1, 0.5). The least direct gap lies at the zone-boundary point k = (0.5, 0.5, −0.5). Here k is in the reciprocal axes of the conventional cell.", "Spin–orbit coupling narrows the gap in r²SCAN+rVV10 little, if at all. In our tests on such compounds of Pb, Bi or Po, that gap was typically 20 to 30% narrower than HSE06's, which may itself be too wide."], "on_the_method": {"known_error": "On compounds with a large volume per atom in our tests, it missed measured formation enthalpies by 0.06 eV per atom and volumes by 1.7% on average. Its competing phases and elements may have used any of our builds. Put on one zero, their energies agreed within 0.13 meV per atom in nine of ten, but about one magnetic run in fifty ended in another state."}}, "run_times": {"relaxation_and_ground_state": ["The learned potential PET-MAD, first guess at the structure, which DFT may not use (12 atoms): 11 s on 4 vCPUs (AMD EPYC).", "r²SCAN+rVV10 single point, 2 runs (12 atoms): 7 s (3×3×3 k-mesh) and 25 s (32 k-points, spin-polarised) on 4 vCPUs (Intel Xeon).", "r²SCAN+rVV10 single point (12 atoms, 135 k-points): 7 s on 16 vCPUs (Intel Xeon).", "r²SCAN+rVV10 relaxation, 2 runs (12 atoms): 7 s (32 k-points, 5 steps) and 8 s (63 k-points, 2 steps) on 16 vCPUs (Intel Xeon).", "r²SCAN+rVV10 single point with band energies, 2 runs (12 atoms, 32 k-points): 8 s (bands at 76 k-points) and 12 s (bands at 47 k-points) on 16 vCPUs (Intel Xeon).", "r²SCAN+rVV10+SOC single point with band energies (12 atoms, 3×3×3 k-mesh, bands at 9 k-points): 31 s on 16 vCPUs (Intel Xeon).", "Together these used 22 vCPU-minutes."]}}